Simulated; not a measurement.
{"formula": "C9H7NO4Zn", "space_group": "C2/c", "property": "phonon spectrum", "method": {"name": "harmonic phonons by finite displacements in r²SCAN+rVV10", "program": "The DFT code for the forces and phonopy 4.13 for the interpolation, with our own scripts for the force constants and sums", "known_error": "In our tests of r²SCAN on insulators without moments, the highest optical frequency at Γ, without any longitudinal shift, was typically 1.3% from the measured one (91 crystals) and the entropy at 298 K 1.2% (62), with nine in ten within about 6 and 4%, but one soft polar mode was 30% too low."}, "notes": ["The force constants are from frozen waves at 6 distinct wavevectors, on a superlattice that is at least 14 Å across.", "The LO–TO splitting is from Born charges and ε∞ found by perturbation theory with r²SCAN.", "The sums over the modes are given whether or not the crystal survives to each temperature, and leave out anharmonicity and thermal expansion.", "An instability between the calculated wavevectors could be missed, as could a weak one to a uniform strain.", "The Debye temperature is that of a Debye spectrum with the same mean frequency, and can lie far from the usual one, which rests on the sound waves.", "The dispersion's lines are in the reciprocal axes of the conventional cell, and run from Γ up to the wave that doubles the primitive cell. A point with * is interpolated, which is least sure for the lowest branches, and can make a real mode imaginary. At ζ = 0 the longitudinal modes have their shift for that direction. Only the lowest and the highest modes are listed, and … stands for the rest.", "Wavevectors q are in the reciprocal axes of the conventional cell. After ≡ comes the shortest equivalent one.", "The remaining notes are on the crystal's structure and ground state.", "The gap in r²SCAN+rVV10 is typically 20 to 30% too narrow, by our tests."], "values": {"has_imaginary_modes": false, "highest_frequency_cm-1": 3182, "optical_frequencies_at_gamma_cm-1": [64, 82, 100, 116, 121, 123, 145, 145, 153, 154, 156, 168, 176, 182, 185, 187, 188, 202, 207, 213, 231, 238, 244, 245, 248, 249, 264, 284, 291, 295, 305, 306, 308, 315, 318, 374, 374, 390, 397, 434, 438, 445, 449, 487, 491, 526, 534, 608, 608, 619, 622, 664, 666, 673, 680, 742, 743, 750, 753, 794, 797, 810, 810, 831, 839, 858, 861, 957, 959, 1010, 1014, 1029, 1037, 1045, 1052, 1052, 1052, 1069, 1071, 1190, 1191, 1222, 1222, 1278, 1281, 1302, 1303, 1370, 1373, 1378, 1379, 1387, 1392, 1405, 1410, 1439, 1441, 1446, 1450, 1462, 1463, 1463, 1470, 1478, 1482, 1485, 1490, 1559, 1583, 1589, 1591, 1606, 1608, 1611, 1629, 3042, 3044, 3044, 3046, 3102, 3102, 3103, 3103, 3165, 3167, 3174, 3176, 3182, 3182], "frequencies_at_zone_boundary_cm-1": {"q = (1, 0, 0) ≡ (0, 1, 0)": [30, 55, 57, 96, 108, 121, 121, 133, 143, 143, 146, 150, 153, 159, 175, 177, 182, 187, 189, 202, 203, 216, 217, 220, 228, 239, 239, 246, 249, 268, 278, 283, 291, 296, 306, 310, 314, 327, 365, 373, 393, 396, 430, 443, 452, 453, 490, 490, 530, 531, 602, 605, 619, 620, 663, 665, 681, 681, 741, 743, 750, 751, 793, 795, 809, 811, 834, 835, 857, 860, 957, 958, 1009, 1014, 1030, 1038, 1045, 1051, 1052, 1052, 1069, 1071, 1191, 1197, 1221, 1221, 1278, 1281, 1302, 1303, 1370, 1373, 1382, 1383, 1387, 1393, 1404, 1411, 1444, 1445, 1446, 1451, 1461, 1462, 1465, 1469, 1477, 1481, 1485, 1491, 1574, 1583, 1585, 1594, 1599, 1604, 1606, 1653, 3042, 3044, 3044, 3046, 3102, 3102, 3103, 3103, 3165, 3167, 3174, 3176, 3181, 3182], "q = (1/2, 1/2, 0)": [39, 72, 79, 83, 101, 111, 122, 123, 130, 137, 146, 146, 148, 163, 170, 171, 188, 190, 190, 200, 203, 206, 219, 229, 231, 232, 249, 250, 255, 264, 273, 274, 292, 304, 315, 315, 324, 325, 366, 367, 399, 401, 430, 434, 449, 450, 491, 492, 530, 531, 606, 608, 614, 615, 673, 673, 676, 677, 740, 740, 750, 752, 796, 797, 806, 806, 829, 830, 864, 865, 957, 959, 1001, 1001, 1032, 1032, 1042, 1042, 1054, 1054, 1088, 1088, 1190, 1191, 1222, 1222, 1279, 1279, 1302, 1302, 1370, 1371, 1385, 1391, 1392, 1400, 1401, 1404, 1435, 1447, 1450, 1451, 1460, 1461, 1463, 1464, 1476, 1480, 1497, 1497, 1567, 1574, 1583, 1599, 1603, 1609, 1611, 1640, 3042, 3042, 3045, 3045, 3102, 3102, 3103, 3103, 3166, 3166, 3175, 3175, 3181, 3182], "q = (0, 0, 1/2)": [44, 44, 55, 55, 87, 87, 119, 119, 146, 146, 155, 155, 167, 167, 172, 172, 180, 180, 192, 192, 196, 196, 205, 205, 240, 240, 257, 257, 272, 272, 280, 280, 285, 285, 317, 317, 323, 323, 374, 374, 394, 394, 436, 436, 447, 447, 489, 489, 530, 530, 608, 608, 620, 620, 664, 664, 677, 677, 742, 742, 752, 752, 797, 797, 810, 810, 835, 835, 860, 860, 958, 958, 1012, 1012, 1033, 1033, 1048, 1048, 1052, 1052, 1070, 1070, 1191, 1191, 1222, 1222, 1280, 1280, 1303, 1303, 1371, 1371, 1379, 1379, 1389, 1389, 1408, 1408, 1440, 1440, 1450, 1450, 1460, 1460, 1468, 1468, 1478, 1478, 1488, 1488, 1574, 1574, 1597, 1597, 1606, 1606, 1630, 1630, 3042, 3042, 3045, 3045, 3102, 3102, 3103, 3103, 3166, 3166, 3175, 3175, 3182, 3182], "q = (1/2, 1/2, 1/2)": [59, 70, 73, 90, 113, 121, 123, 128, 137, 142, 151, 151, 156, 165, 170, 175, 179, 182, 188, 196, 202, 205, 208, 215, 219, 234, 236, 259, 261, 268, 275, 279, 293, 298, 301, 310, 334, 336, 365, 367, 399, 401, 428, 436, 449, 450, 491, 492, 527, 535, 606, 607, 614, 614, 671, 673, 677, 678, 739, 740, 751, 752, 795, 796, 806, 807, 827, 832, 864, 866, 958, 958, 1000, 1002, 1032, 1033, 1040, 1042, 1054, 1054, 1087, 1088, 1189, 1192, 1221, 1222, 1276, 1282, 1302, 1303, 1368, 1372, 1391, 1392, 1393, 1398, 1398, 1402, 1439, 1441, 1449, 1453, 1454, 1459, 1467, 1470, 1471, 1480, 1494, 1496, 1572, 1581, 1593, 1593, 1603, 1609, 1619, 1621, 3042, 3043, 3044, 3046, 3102, 3102, 3102, 3103, 3165, 3167, 3174, 3176, 3182, 3182], "q = (1, 0, 1/2) ≡ (0, 1, 1/2)": [62, 62, 86, 86, 104, 104, 132, 132, 141, 141, 159, 159, 164, 164, 179, 179, 182, 182, 183, 183, 207, 207, 210, 210, 233, 233, 245, 245, 258, 258, 278, 278, 288, 288, 314, 314, 323, 323, 369, 369, 395, 395, 436, 436, 453, 453, 490, 490, 531, 531, 604, 604, 619, 619, 664, 664, 681, 681, 742, 742, 751, 751, 795, 795, 811, 811, 833, 833, 859, 859, 958, 958, 1012, 1012, 1034, 1034, 1048, 1048, 1052, 1052, 1070, 1070, 1194, 1194, 1221, 1221, 1280, 1280, 1303, 1303, 1370, 1370, 1384, 1384, 1390, 1390, 1408, 1408, 1447, 1447, 1448, 1448, 1460, 1460, 1469, 1469, 1471, 1471, 1489, 1489, 1582, 1582, 1589, 1589, 1603, 1603, 1623, 1623, 3042, 3042, 3045, 3045, 3102, 3102, 3103, 3103, 3166, 3166, 3175, 3175, 3182, 3182]}, "dispersion_cm-1": {"(ζ, 0, 0)": {"ζ = 0": [0, 0, 0, 64, 82, 100, 119, 121, 123, 145, 145, 153, 154, 156, 168, 176, 182, 185, "…", 3167, 3174, 3176, 3181, 3182], "ζ = 1/2*": [38, 76, 92, 99, 101, 105, 111, 123, 126, 130, 140, 141, 159, 164, 169, "…", 3103, 3103, 3166, 3166, 3175, 3175, 3181, 3182], "ζ = 1": [30, 55, 57, 96, 108, 121, 121, 133, 143, 143, 146, 150, 153, 159, 175, 177, "…", 3167, 3174, 3176, 3181, 3182]}, "(0, ζ, 0)": {"ζ = 0": [0, 0, 0, 64, 82, 100, 116, 121, 123, 145, 145, 153, 156, 157, 168, 176, 182, "…", 3167, 3174, 3176, 3181, 3182], "ζ = 1/2*": [22, 38, 71, 87, 91, 117, 120, 122, 124, 128, 136, 154, 154, 159, 170, "…", 3167, 3174, 3176, 3181, 3182], "ζ = 1": [30, 55, 57, 96, 108, 121, 121, 133, 143, 143, 146, 150, 153, 159, 175, 177, "…", 3167, 3174, 3176, 3181, 3182]}, "(0, 0, ζ)": {"ζ = 0": [0, 0, 0, 64, 82, 100, 121, 123, 124, 145, 148, 154, 156, 159, 176, 176, 182, "…", 3167, 3174, 3176, 3181, 3182], "ζ = 1/4*": [19, 26, 53, 60, 76, 99, 111, 126, 139, 147, 149, 153, 156, 164, 173, "…", 3167, 3174, 3176, 3182, 3182], "ζ = 1/2": [44, 44, 55, 55, 87, 87, 119, 119, 146, 146, 155, 155, 167, 167, 172, 172, 180, 180, 192, 192, 196, 196, 205, 205, 240, 240, 257, 257, 272, 272, "…", 3102, 3102, 3103, 3103, 3166, 3166, 3175, 3175, 3182, 3182]}}, "density_of_states": {"bin_width_cm-1": 200, "percent_of_modes": [15, 16, 6, 11, 6, 9, 9, 14, 3, 0, 0, 0, 0, 0, 0, 11]}, "mean_frequency_cm-1": 1022, "mean_frequency_by_element_cm-1": {"N": 766, "H": 1644, "Zn": 172, "C": 890, "O": 510}, "debye_temperature_of_the_mean_frequency_K": 1961, "widest_gap_cm-1": 1386, "branch_groups": [{"branches": 38, "range_cm-1": [0, 336], "kinetic_energy_percent": {"O": 34, "C": 32, "H": 15, "Zn": 15}}, {"branches": 2, "range_cm-1": [365, 378], "kinetic_energy_percent": {"C": 50, "H": 39}}, {"branches": 2, "range_cm-1": [390, 401], "kinetic_energy_percent": {"C": 51, "O": 29, "H": 12}}, {"branches": 4, "range_cm-1": [425, 454], "kinetic_energy_percent": {"C": 44, "O": 39}}, {"branches": 2, "range_cm-1": [487, 493], "kinetic_energy_percent": {"C": 54, "N": 20, "H": 19}}, {"branches": 2, "range_cm-1": [525, 536], "kinetic_energy_percent": {"C": 49, "O": 36, "H": 12}}, {"branches": 4, "range_cm-1": [602, 622], "kinetic_energy_percent": {"C": 57, "O": 21, "N": 11, "H": 11}}, {"branches": 4, "range_cm-1": [663, 681], "kinetic_energy_percent": {"C": 54, "O": 30}}, {"branches": 2, "range_cm-1": [739, 743], "kinetic_energy_percent": {"C": 72, "N": 13}}, {"branches": 2, "range_cm-1": [750, 753], "kinetic_energy_percent": {"C": 58, "H": 22, "N": 15}}, {"branches": 2, "range_cm-1": [793, 797], "kinetic_energy_percent": {"C": 67, "O": 20, "H": 12}}, {"branches": 2, "range_cm-1": [806, 811], "kinetic_energy_percent": {"C": 84, "O": 14}}, {"branches": 2, "range_cm-1": [827, 839], "kinetic_energy_percent": {"O": 53, "C": 32, "N": 13}}, {"branches": 2, "range_cm-1": [857, 866], "kinetic_energy_percent": {"C": 53, "O": 32, "H": 11}}, {"branches": 2, "range_cm-1": [957, 959], "kinetic_energy_percent": {"H": 59, "C": 40}}, {"branches": 2, "range_cm-1": [1000, 1014], "kinetic_energy_percent": {"H": 66, "C": 23, "N": 12}}, {"branches": 6, "range_cm-1": [1029, 1054], "kinetic_energy_percent": {"C": 46, "H": 45}}, {"branches": 2, "range_cm-1": [1069, 1088], "kinetic_energy_percent": {"H": 52, "C": 34, "N": 14}}, {"branches": 2, "range_cm-1": [1189, 1197], "kinetic_energy_percent": {"C": 57, "O": 19, "N": 19}}, {"branches": 2, "range_cm-1": [1221, 1222], "kinetic_energy_percent": {"H": 65, "C": 33}}, {"branches": 2, "range_cm-1": [1276, 1282], "kinetic_energy_percent": {"C": 89}}, {"branches": 2, "range_cm-1": [1302, 1303], "kinetic_energy_percent": {"C": 69, "N": 24}}, {"branches": 8, "range_cm-1": [1368, 1411], "kinetic_energy_percent": {"H": 44, "C": 43, "O": 11}}, {"branches": 12, "range_cm-1": [1435, 1498], "kinetic_energy_percent": {"H": 62, "C": 32}}, {"branches": 8, "range_cm-1": [1559, 1656], "kinetic_energy_percent": {"C": 78, "O": 14}}, {"branches": 4, "range_cm-1": [3042, 3046], "kinetic_energy_percent": {"H": 97}}, {"branches": 4, "range_cm-1": [3101, 3103], "kinetic_energy_percent": {"H": 91}}, {"branches": 2, "range_cm-1": [3165, 3167], "kinetic_energy_percent": {"H": 91}}, {"branches": 4, "range_cm-1": [3174, 3182], "kinetic_energy_percent": {"H": 91}}], "zero_point_energy_meV_per_atom": 190.1, "vibrational_free_energy_meV_per_atom": {"50 K": 190, "100 K": 189, "200 K": 184, "298 K": 176, "600 K": 129, "1000 K": 28}, "vibrational_entropy_J_per_K_mol_atoms": {"50 K": 0.7, "100 K": 2.6, "200 K": 6.6, "298 K": 10.2, "600 K": 19.5, "1000 K": 28.8}, "isochoric_heat_capacity_J_per_K_mol_atoms": {"50 K": 1.5, "100 K": 4.1, "200 K": 7.7, "298 K": 10.4, "600 K": 16.3, "1000 K": 20.1}, "isochoric_specific_heat_at_298_K_J_per_g_K": 0.884, "mean_on_site_force_constant_N_per_m": {"N": 637, "H": 227, "Zn": 156, "C": 806, "O": 419}, "rms_displacement_along_one_axis_at_298_K_Å": {"N": 0.099, "H": 0.201, "Zn": 0.107, "C": 0.108, "O": 0.12}, "rms_displacement_along_one_axis_at_0_K_Å": {"N": 0.054, "H": 0.147, "Zn": 0.046, "C": 0.059, "O": 0.064}, "rms_displacement_by_axis_at_298_K_Å": {"N": {"a": 0.095, "b": 0.079, "c": 0.116}, "H": {"a": 0.18, "b": 0.189, "c": 0.223}, "Zn": {"a": 0.098, "b": 0.084, "c": 0.133}, "C": {"a": 0.099, "b": 0.092, "c": 0.128}, "O": {"a": 0.116, "b": 0.11, "c": 0.139}}}, "structure": {"cell": {"a": 8.498, "b": 13.953, "c": 7.169, "beta": 112.53}, "sites": [["N", "4e", 0, 0.2316, 0.25], ["H", "4e", 0, 0.5061, 0.25], ["H", "8f", 0.1311, 0.2361, 0.8008], ["H", "8f", 0.1512, 0.3185, 0.6243], ["H", "8f", 0.2265, 0.165, 0.118], ["Zn", "4e", 0, 0.0846, 0.25], ["C", "4e", 0, 0.4284, 0.25], ["C", "8f", 0.1385, 0.2787, 0.2503], ["C", "8f", 0.1448, 0.3789, 0.2606], ["C", "8f", 0.1943, 0.0663, 0.7025], ["C", "8f", 0.2208, 0.2805, 0.7653], ["O", "8f", 0.0584, 0.097, 0.5719], ["O", "8f", 0.2093, 0.01, 0.304]], "relaxed_in": "r²SCAN+rVV10", "starting_structure": "a measured one from the Crystallography Open Database"}, "ground_state": {"method": "r²SCAN+rVV10", "program": "dft", "energy_above_hull_meV_per_atom": 161, "magnetic_order": "none"}, "notes_on_the_results": {"notes": ["The optical frequencies at Γ are without the shift of the longitudinal modes, which takes none above the highest.", "The zone's boundary is listed only where a wave doubles the cell. The softest mode there has 39% of its kinetic energy on O, 33% on C and 25% on Zn. H moves furthest."]}, "run_times": {"this_property": ["r²SCAN+rVV10 single point, 304 runs: from 5 s (44 atoms, 40 k-points) to 53 s (88 atoms, 20 k-points) on 16 vCPUs, summing to 1.7 h.", "r²SCAN DFPT permittivity and Born charges with their ground state (44 atoms, 24 k-points, further k-points of its own for the field's response): 26 s on 16 vCPUs (Intel Xeon).", "phonopy, phonon spectrum and thermal properties from given force constants (44 atoms): 25 s on 4 vCPUs (AMD EPYC).", "phonopy, phonon density of states from given force constants (44 atoms): 10 s on 4 vCPUs (AMD EPYC).", "phonopy, phonon dispersion from given force constants (44 atoms): 4 s on 4 vCPUs (AMD EPYC).", "Together these used 27 vCPU-hours."]}}